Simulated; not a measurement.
{"formula": "Rb2LiYF6", "space_group": "Fm-3m", "property": "effective masses", "method": {"name": "r²SCAN without spin–orbit coupling or phonons, as the bare bands' conductivity masses, averaged over each edge's carriers at 300 K", "program": "The DFT code and BoltzTraP2 26.3.1", "known_error": "We have no test on bands as narrow as its holes', whose masses depend strongly on the functional, and whose real carriers often hop as small polarons, while in our tests the electrons' masses of 12 semiconductors were 8% off HSE06's."}, "notes": ["The distance to the next band is the least at one k-point, among the states within 0.1 eV of the edge.", "The remaining notes are on the crystal's structure and ground state.", "The gap of a halide in r²SCAN is typically 25 to 35% too narrow, by our tests."], "values": {"electron_mass_mₑ": 0.51, "electron_density_of_states_mass_mₑ": 0.51, "effective_density_of_conduction_states_at_300_K_per_cm3": 9.1e+18, "conduction_bottom_at": "Γ", "distance_to_the_next_conduction_band_eV": 0.76, "hole_mass_mₑ": 5.0, "hole_density_of_states_mass_mₑ": 17, "effective_density_of_valence_states_at_300_K_per_cm3": 1.8e+21, "valence_top_at": "Γ", "distance_to_the_next_valence_band_eV": 0.0}, "structure": {"cell": {"a": 8.528}, "sites": [["Rb", "8c", 0.25, 0.25, 0.25], ["Li", "4a", 0, 0, 0], ["Y", "4b", 0.5, 0.5, 0.5], ["F", "24e", 0.2459, 0, 0]], "relaxed_in": "r²SCAN", "starting_structure": "a calculated one from the Materials Project"}, "ground_state": {"method": "r²SCAN", "program": "dft", "energy_above_hull_meV_per_atom": 30, "magnetic_order": "none"}, "notes_on_the_results": {"notes": ["Three bands meet at the valence top, to within 5 meV."]}, "run_times": {"this_property": ["r²SCAN single point with band energies, 3 runs (10 atoms, 4×4×4 k-mesh): from 7 s (bands at 20 k-points) to 17 s (bands at 112 k-points) on 4 vCPUs (Intel Xeon), summing to 38 s.", "r²SCAN single point with band energies, 2 runs (10 atoms, 4×4×4 k-mesh, bands at 320 k-points): 5 to 12 s each on 16 vCPUs (Intel Xeon).", "BoltzTraP2, band interpolation and Boltzmann transport (10 atoms, 10 bands, 198 irreducible k-points): 9 s on 4 vCPUs (AMD EPYC).", "Together these used 7.7 vCPU-minutes."]}}